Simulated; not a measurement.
{"formula": "NiIr2O6", "space_group": "P321", "property": "orbital make-up of the electronic states", "method": {"name": "r²SCAN+U (U = 2.4 eV on Ni), with Löwdin's projections of the states", "program": "our DFT code", "known_error": "In our tests on eleven compounds of Cr to Ni, VASP's U, which acts on other orbitals than our DFT code's, gave the d states 1 to 9 points more of the valence edge, in one made the lowest empty state another band's, and moved the d states' centre up by up to 0.4 eV and the anion's p down by up to 0.6 in the five where those were compared, while another choice of orbitals often changes a share by 10 to 60% of itself."}, "notes": ["Our DFT code projects the states on free atoms' orbitals, made orthogonal by Löwdin's method, and our own script averages over energy, so counts and shares are approximate.", "A shell's centre is the mean energy of the middle 80% of its filled states, over all its element's atoms, and its marks are the means around their 10% and 90% points. Its count includes its share of the bonds, so a formally empty shell has one too.", "What a shell has below the lowest energy that is counted, as in the 2s bands of N, O and F, is left out, so its count can be short.", "Energies are from the Fermi level, and states are counted down to −12 eV. A shell may have gaps between its marks, so its centre is a mean and needn't be a level. Weight in a distant band can pull a mark far out, and the centre too.", "The U lowers the filled states of the shell that it acts on and raises the empty ones, so these figures depend on its size.", "Densities of states are of both spins, and are converged to about 5%, except beside narrow peaks and in dips. Those at the Fermi level are averaged over about 0.1 eV, so beside a steep edge they take in its tail.", "The rest of the states lies in shells that aren't named, such as most elements' outer s, or in no orbital, as between the atoms. Most metals' empty p shells aren't projected on, so their neighbours' counts and shares take in part of that weight.", "These states are calculated without spin–orbit coupling, which would split Ir 5d.", "The remaining notes are on the crystal's structure and ground state.", "The magnetic orders were compared without spin–orbit coupling, which is strong on Ir, and can change which is lowest.", "r²SCAN+U can choose the wrong magnetic order, or give one to a crystal that really has none."], "caution": "The crystal's structure or ground state is in some doubt; see the notes after the results.", "values": {"filled_shells": {"Ni 3d": {"electrons_per_atom": 8.1, "centre_eV": -3.57, "lower_mark_eV": -6.6, "upper_mark_eV": -1.6}, "Ir 5d": {"electrons_per_atom": 6.5, "centre_eV": -4.18, "lower_mark_eV": -8.0, "upper_mark_eV": -0.6}, "O 2p": {"electrons_per_atom": 4.9, "centre_eV": -4.66, "lower_mark_eV": -7.9, "upper_mark_eV": -1.2}}, "states_at_the_fermi_level_per_eV_per_atom": 0.45, "mean_states_per_eV_per_atom_in_ranges_from_the_fermi_level": {"−1.5 to 0 eV": 0.55, "−0.3 to 0 eV": 0.39, "0 to 0.3 eV": 0.37, "0 to 1.5 eV": 0.3}, "shares_at_the_fermi_level_percent": {"O 2p": 48, "Ir 5d": 45, "Ni 3d": 5, "the rest": 3}, "states_at_the_fermi_level_per_eV_per_atom_of_its_element": {"Ni 3d": 0.2, "Ir 5d": 0.91, "O 2p": 0.32}}, "structure": {"cell": {"a": 8.576, "c": 4.277}, "sites": [["Ni", "1a", 0, 0, 0], ["Ni", "2d", "1/3", "2/3", 0.4949], ["Ir", "3e", 0.3463, 0, 0], ["Ir", "3f", 0.6803, 0, 0.5], ["O", "6g", 0.1039, 0.2223, 0.2415], ["O", "6g", 0.1105, 0.5695, 0.2488], ["O", "6g", 0.2161, 0.4434, 0.741]], "relaxed_in": "r²SCAN+U (U = 2.4 eV on Ni)", "starting_structure": "a calculated one from the Alexandria database"}, "ground_state": {"method": "r²SCAN+U", "program": "our DFT code", "energy_above_hull_meV_per_atom": 77, "magnetic_order": "ferrimagnetic"}, "notes_on_the_results": {"notes": ["Within 1.5 eV of the Fermi level the density of states, per eV and atom and averaged over about 0.1 eV, is highest (0.72) at −0.45 eV. Unaveraged, it is under 0.002, as in a gap or a very light band, from about +1.38 to +1.63 eV.", "The remaining notes are on the crystal's structure and ground state.", "The crystal lies 77 meV per atom above another structure of this formula, one built by analogy with a form of NiSb₂O₆, in space group P4_2/mnm.", "The electrons with a U may settle in several states, and this is the lowest that a search found in this cell.", "The crystal comes out as a metal with its U, which suits insulators: a U favours moments, and an order of charges or orbitals that would open a gap can be missed.", "Spin–orbit coupling takes the ground state's density of states at the Fermi level from 0.45 to 0.61 per eV per atom. So large a change may come from a sharp peak, and is then unreliable."]}, "run_times": {"this_property": ["Our DFT code, r²SCAN+U single point with density of states (27 atoms, 200 k-points, 1,215-point k-mesh for the density of states, spin-polarised): 4.1 min on 16 vCPUs (AMD EPYC)."]}}